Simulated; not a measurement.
{"formula": "NiP4", "space_group": "C2/c", "property": "relaxed structure and formation energy", "method": {"name": "r²SCAN", "program": "dft", "known_error": "On compounds other than oxides and halides in our tests, it missed measured formation enthalpies by 0.06 eV per atom and volumes by 1.6% on average. Its competing phases and elements may have used any of our builds. Put on one zero, their energies agreed within 0.13 meV per atom in nine of ten, but about one magnetic run in fifty ended in another state."}, "notes": ["A learned potential took the relaxation's first steps, and DFT finished it. No distortion of lower symmetry was looked for, except any that an order of spins or orbitals brings, so the crystal may be unstable against one.", "The hull is built from a list of measured and predicted phases of these elements, in the same method. Most of those were relaxed by a learned potential and then loosely by DFT, which in a few left the potential's cell as it was.", "In our tests the cohesive energies of 22 transition metals missed by 0.4 eV per atom on average, and a compound carries its elements' errors in proportion.", "The states at the Fermi level are averaged over about 0.1 eV.", "A label such as P1 counts that element's sites, in the structure's order.", "The formation energy is relative to ferromagnetic fcc Ni and black P (measured enthalpies usually start from red P or else from white P, which lies higher)."], "values": {"formation_energy_eV_per_atom": -0.197, "energy_above_hull_meV_per_atom": 70, "cohesive_energy_eV_per_atom": 3.84, "band_gap_eV": 0.0, "states_at_fermi_level_per_eV_per_atom": 0.46, "unenhanced_sommerfeld_coefficient_mJ_per_K2_per_mol_of_atoms": 1.07, "density_g_per_cm3": 3.94, "volume_Å3_per_atom": 15.41, "magnetic_order": "none", "dimensions_of_bonding": 3, "is_polar": false, "nearest_neighbours_Å": {"P–P": 2.21, "Ni–P": 2.24}, "neighbours": {"Ni": "6 P (2 at 2.24, 2 at 2.33 and 2 at 2.43 Å) [NiP₆ octahedron, angles 84 to 94°]", "P1": "3 P (1 at 2.21, 1 at 2.23 and 1 at 2.24 Å) and 1 Ni at 2.24 Å", "P2": "2 P at 2.22 and 2.24 Å and 2 Ni at 2.33 and 2.43 Å"}, "shortest_distances_of_other_pairs_Å": {"Ni–Ni": 3.53}, "lowest_mixture_of_other_formulas": [{"formula": "NiP3", "space_group": "Im-3", "share_of_atoms": 0.8, "formation_energy_eV_per_atom": -0.333, "structure_is_from": "the Materials Project"}, {"formula": "P", "share_of_atoms": 0.2}], "energy_above_that_mixture_meV_per_atom": 70}, "structure": {"cell": {"a": 5.163, "b": 10.501, "c": 6.096, "beta": 111.22}, "sites": [["Ni", "4e", 0, 0.0847, 0.25], ["P", "8f", 0.2291, 0.2646, 0.8136], ["P", "8f", 0.2301, 0.4271, 0.3304]], "relaxed_in": "r²SCAN", "before_relaxation": {"source": "a calculated one from the Alexandria database", "space_group": "C2/c", "cell": {"a": 5.207, "b": 10.618, "c": 6.089, "beta": 111.81}, "sites": [["Ni", "4e", 0, 0.0854, 0.25], ["P", "8f", 0.2291, 0.2644, 0.8128], ["P", "8f", 0.2324, 0.4274, 0.3309]]}}, "notes_on_the_results": {"notes": ["Through its 6 P, Ni shares edges with 2 Ni.", "Another structure of this formula, one from Alexandria in space group P2_1/c, lies 28 meV per atom below the crystal. That structure has a formation energy of −0.224 eV per atom and 15.1 Å³ per atom, and is listed with 10 atoms in its primitive cell. On its own mesh of k-points, that structure's gap is zero in r²SCAN.", "No lower state came from starting with parallel or opposed spins."]}, "run_times": {"relaxation_and_ground_state": ["The learned potential PET-OMat, first guess at the structure, which DFT may not use (10 atoms): 10 s on 4 vCPUs (AMD EPYC).", "r²SCAN single point, 3 runs (10 atoms): from 12 s (240 k-points, light settings) to 24 s (80 k-points, spin-polarised) on 4 vCPUs (Intel Xeon), summing to 49 s.", "r²SCAN single point, 9 runs: from 8 s to 25 s (both of those: 20 atoms, 120 k-points, spin-polarised, light settings) on 16 vCPUs, summing to 2.4 min.", "r²SCAN relaxation, 2 runs (10 atoms): 15 s (240 k-points, 7 steps) and 18 s (640 k-points, 5 steps) on 16 vCPUs (Intel Xeon).", "r²SCAN single point with band energies (10 atoms, 320 k-points, bands at 414 k-points): 30 s on 16 vCPUs (Intel Xeon).", "Together these used 59 vCPU-minutes."]}}